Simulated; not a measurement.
{"material": "amorphous Ba₀.₉Ti₀.₁O₁.₁ on GaN", "family": "amorphous insulators on GaN and silicon carbide", "design": {"channel": "GaN", "host": "Ba", "guest": "Ti", "share": 0.1, "nitrogen": 0}, "what": "one periodic stack of amorphous Ba₀.₉Ti₀.₁O₁.₁ and GaN(0001), with two interfaces", "formula": "Ba41Ga120Ti5H18N120O60", "method": "Quenched from the melt with the learned potential PET-MAD, and partly relaxed in r²SCAN with the channel's inner planes held. The barriers use this stack's line-up, HSE06 edges for the channel, and dielectric-dependent PBE0 edges for the vibrating glass. The channel is two mirrored halves, whose backs are capped with hydrogen and face each other across a gap.", "check_against_measurements": {"summary": "Barriers for holes were compared with 18 photoemission values from three groups, mostly of simple oxides on GaN. A change of insulator within one group's values was 0.63 eV off, against 1.03 eV for predicting no change, but among the metal oxides alone it was hardly better than predicting no change. Barriers for electrons failed the same check (1.6 eV off, no better than no change), and oxynitrides, the interface's own dipole and the other properties are unchecked.", "properties": {"barrier for holes": {"bar": "missed, with an error in a change of 0.63 eV, where 0.5 was allowed and predicting no change gives 1.03", "least_change_taken_as_resolved": "0.65 eV"}}, "failed": {"barrier for electrons": "an error in a change of 1.63 eV, against a bar of 0.50 and 1.60 for predicting no change"}}, "known_limit": "Against 12 measured cases on GaN and SiC, ten of this method's conduction edges were within about 0.8 eV, as often high as low. MgO's was about 3 eV too low, and that of an oxide of Al and Ti 1.5 eV too high. So a change in the barrier for electrons between insulators was no better than predicting none.", "caveats": ["By our own rule, a cell is partly crystallised if its cations' strongest Bragg peak is over half a perfect crystal's. Glassy ones have 0.15 to 0.4 of it, and some lie between.", "The hybrid's gaps of these glasses can miss those of real films by about 2 eV either way. Silica's is 9.9 eV against a measured 8.9 (Afanas'ev and Stesmans, 2000), and MgO's barriers on GaN are 2.3 eV for holes and 0.1 for electrons, against a measured 1.2 and 2.8 (Supardan and colleagues, 2019)."], "quench_ps": 13.8, "partly_crystallised": false, "strongest_bragg_peak_of_the_cations": 0.248, "barriers_ev": {"electrons": 0.638, "holes": 0.373}, "r2scan_gap_at_one_k_point_ev": 1.735, "largest_force_left_ev_angstrom": 0.047, "structure_from_learned_potential": {"lattice_angstrom": [[9.567, 5.524, 0.0], [-9.567, 5.524, 0.0], [0.0, 0.0, 53.265]], "sites_fractional": [["Ga", 0.0062, 0.499, 0.5293], ["Ga", 0.1656, 0.833, 0.5266], ["Ga", 0.9976, 1.0, 0.5276], ["Ga", 0.1713, 0.3356, 0.5276], ["Ga", 0.3513, 0.6684, 0.5231], ["Ga", 0.3317, 0.1672, 0.5286], ["Ga", 0.4969, 0.516, 0.5233], ["Ga", 0.648, 0.8148, 0.5232], ["Ga", 0.4963, 0.9957, 0.5278], ["Ga", 0.6686, 0.3424, 0.5294], ["Ga", 0.8302, 0.6732, 0.5281], ["Ga", 0.8256, 0.1621, 0.5308], ["N", 0.1757, 0.6684, 0.5164], ["N", 0.3326, 0.0022, 0.5154], ["N", 0.1649, 0.1651, 0.5154], ["N", 0.3266, 0.4961, 0.5114], ["N", 0.501, 0.8407, 0.5115], ["N", 0.4967, 0.3401, 0.517], ["N", 0.6694, 0.6644, 0.5116], ["N", 0.8239, 0.9917, 0.5171], ["N", 0.6634, 0.17, 0.5168], ["N", 0.8397, 0.5066, 0.5167], ["N", 0.9996, 0.8345, 0.515], ["N", 0.9965, 0.3269, 0.5166], ["Ga", 0.1669, 0.6664, 0.4785], ["Ga", 0.3336, 0.0005, 0.4785], ["Ga", 0.1669, 0.1666, 0.4786], ["Ga", 0.3317, 0.4986, 0.476], ["Ga", 0.5001, 0.8351, 0.4761], ["Ga", 0.4997, 0.3333, 0.4789], ["Ga", 0.6681, 0.6664, 0.4761], ["Ga", 0.8328, 0.0002, 0.4789], ["Ga", 0.6667, 0.1673, 0.4794], ["Ga", 0.8343, 0.5009, 0.4793], ["Ga", 0.9995, 0.8334, 0.4783], ["Ga", 0.9992, 0.3323, 0.4793], ["N", 0.0, 0.5, 0.466], ["N", 0.1667, 0.8333, 0.466], ["N", 0.0, 0.0, 0.466], ["N", 0.1667, 0.3333, 0.466], ["N", 0.3333, 0.6667, 0.466], ["N", 0.3333, 0.1667, 0.466], ["N", 0.5, 0.5, 0.466], ["N", 0.6667, 0.8333, 0.466], ["N", 0.5, 0.0, 0.466], ["N", 0.6667, 0.3333, 0.466], ["N", 0.8333, 0.6667, 0.466], ["N", 0.8333, 0.1667, 0.466], ["Ga", 0.0, 0.5, 0.4292], ["Ga", 0.1667, 0.8333, 0.4292], ["Ga", 0.0, 0.0, 0.4292], ["Ga", 0.1667, 0.3333, 0.4292], ["Ga", 0.3333, 0.6667, 0.4292], ["Ga", 0.3333, 0.1667, 0.4292], ["Ga", 0.5, 0.5, 0.4292], ["Ga", 0.6667, 0.8333, 0.4292], ["Ga", 0.5, 0.0, 0.4292], ["Ga", 0.6667, 0.3333, 0.4292], ["Ga", 0.8333, 0.6667, 0.4292], ["Ga", 0.8333, 0.1667, 0.4292], ["N", 0.1667, 0.6667, 0.4172], ["N", 0.3333, 1.0, 0.4172], ["N", 0.1667, 0.1667, 0.4172], ["N", 0.3333, 0.5, 0.4172], ["N", 0.5, 0.8333, 0.4172], ["N", 0.5, 0.3333, 0.4172], ["N", 0.6667, 0.6667, 0.4172], ["N", 0.8333, 1.0, 0.4172], ["N", 0.6667, 0.1667, 0.4172], ["N", 0.8333, 0.5, 0.4172], ["N", 0.0, 0.8333, 0.4172], ["N", 1.0, 0.3333, 0.4172], ["Ga", 0.1667, 0.6667, 0.3805], ["Ga", 0.3333, 1.0, 0.3805], ["Ga", 0.1667, 0.1667, 0.3805], ["Ga", 0.3333, 0.5, 0.3805], ["Ga", 0.5, 0.8333, 0.3805], ["Ga", 0.5, 0.3333, 0.3805], ["Ga", 0.6667, 0.6667, 0.3805], ["Ga", 0.8333, 1.0, 0.3805], ["Ga", 0.6667, 0.1667, 0.3805], ["Ga", 0.8333, 0.5, 0.3805], ["Ga", 0.0, 0.8333, 0.3805], ["Ga", 1.0, 0.3333, 0.3805], ["N", 0.0, 0.5, 0.3685], ["N", 0.1667, 0.8333, 0.3685], ["N", 0.0, 0.0, 0.3685], ["N", 0.1667, 0.3333, 0.3685], ["N", 0.3333, 0.6667, 0.3685], ["N", 0.3333, 0.1667, 0.3685], ["N", 0.5, 0.5, 0.3685], ["N", 0.6667, 0.8333, 0.3685], ["N", 0.5, 0.0, 0.3685], ["N", 0.6667, 0.3333, 0.3685], ["N", 0.8333, 0.6667, 0.3685], ["N", 0.8333, 0.1667, 0.3685], ["Ga", 0.0, 0.5, 0.3317], ["Ga", 0.1667, 0.8333, 0.3317], ["Ga", 0.0, 0.0, 0.3317], ["Ga", 0.1667, 0.3333, 0.3317], ["Ga", 0.3333, 0.6667, 0.3317], ["Ga", 0.3333, 0.1667, 0.3317], ["Ga", 0.5, 0.5, 0.3317], ["Ga", 0.6667, 0.8333, 0.3317], ["Ga", 0.5, 0.0, 0.3317], ["Ga", 0.6667, 0.3333, 0.3317], ["Ga", 0.8333, 0.6667, 0.3317], ["Ga", 0.8333, 0.1667, 0.3317], ["N", 0.1667, 0.6667, 0.3197], ["N", 0.3333, 1.0, 0.3197], ["N", 0.1667, 0.1667, 0.3197], ["N", 0.3333, 0.5, 0.3197], ["N", 0.5, 0.8333, 0.3197], ["N", 0.5, 0.3333, 0.3197], ["N", 0.6667, 0.6667, 0.3197], ["N", 0.8333, 1.0, 0.3197], ["N", 0.6667, 0.1667, 0.3197], ["N", 0.8333, 0.5, 0.3197], ["N", 0.0, 0.8333, 0.3197], ["N", 1.0, 0.3333, 0.3197], ["H", 0.3333, 1.0, 0.3005], ["H", 0.1667, 0.1667, 0.3005], ["H", 0.3333, 0.5, 0.3005], ["H", 0.5, 0.8333, 0.3005], ["H", 0.6667, 0.6667, 0.3005], ["H", 0.6667, 0.1667, 0.3005], ["H", 0.8333, 0.5, 0.3005], ["H", 0.0, 0.8333, 0.3005], ["H", 1.0, 0.3333, 0.3005], ["Ga", 0.0001, 0.5028, 0.0103], ["Ga", 0.1724, 0.835, 0.998], ["Ga", 0.0023, 0.002, 0.0095], ["Ga", 0.1562, 0.3256, 0.9978], ["Ga", 0.334, 0.6599, 0.9968], ["Ga", 0.3308, 0.164, 0.9982], ["Ga", 0.4987, 0.4944, 0.9964], ["Ga", 0.6727, 0.8393, 0.9975], ["Ga", 0.5004, 0.0001, 0.9968], ["Ga", 0.6834, 0.3346, 0.9988], ["Ga", 0.8331, 0.6696, 0.9969], ["Ga", 0.8345, 0.1699, 0.0087], ["N", 0.1715, 0.6683, 0.0121], ["N", 0.3352, 0.9999, 0.0113], ["N", 0.1685, 0.1704, 0.0131], ["N", 0.329, 0.491, 0.0102], ["N", 0.5004, 0.8314, 0.0097], ["N", 0.5075, 0.3309, 0.0097], ["N", 0.6654, 0.6671, 0.0101], ["N", 0.8348, 0.0025, 0.0142], ["N", 0.6645, 0.1624, 0.0132], ["N", 0.8347, 0.5076, 0.0132], ["N", 0.0014, 0.833, 0.0118], ["N", 0.0011, 0.3357, 0.0146], ["Ga", 0.1722, 0.6712, 0.0493], ["Ga", 0.3343, 0.0007, 0.0478], ["Ga", 0.1708, 0.1705, 0.0497], ["Ga", 0.3339, 0.4996, 0.0472], ["Ga", 0.5, 0.8334, 0.0471], ["Ga", 0.5007, 0.3337, 0.0471], ["Ga", 0.6656, 0.6661, 0.0472], ["Ga", 0.8307, 0.9975, 0.051], ["Ga", 0.6625, 0.1657, 0.0496], ["Ga", 0.8294, 0.5007, 0.0498], ["Ga", 0.0001, 0.8292, 0.0491], ["Ga", 0.0026, 0.3332, 0.0513], ["N", 0.0, 0.5, 0.0608], ["N", 0.1667, 0.8333, 0.0608], ["N", 0.0, 0.0, 0.0608], ["N", 0.1667, 0.3333, 0.0608], ["N", 0.3333, 0.6667, 0.0608], ["N", 0.3333, 0.1667, 0.0608], ["N", 0.5, 0.5, 0.0608], ["N", 0.6667, 0.8333, 0.0608], ["N", 0.5, 0.0, 0.0608], ["N", 0.6667, 0.3333, 0.0608], ["N", 0.8333, 0.6667, 0.0608], ["N", 0.8333, 0.1667, 0.0608], ["Ga", 0.0, 0.5, 0.0975], ["Ga", 0.1667, 0.8333, 0.0975], ["Ga", 0.0, 0.0, 0.0975], ["Ga", 0.1667, 0.3333, 0.0975], ["Ga", 0.3333, 0.6667, 0.0975], ["Ga", 0.3333, 0.1667, 0.0975], ["Ga", 0.5, 0.5, 0.0975], ["Ga", 0.6667, 0.8333, 0.0975], ["Ga", 0.5, 0.0, 0.0975], ["Ga", 0.6667, 0.3333, 0.0975], ["Ga", 0.8333, 0.6667, 0.0975], ["Ga", 0.8333, 0.1667, 0.0975], ["N", 0.1667, 0.6667, 0.1095], ["N", 0.3333, 1.0, 0.1095], ["N", 0.1667, 0.1667, 0.1095], ["N", 0.3333, 0.5, 0.1095], ["N", 0.5, 0.8333, 0.1095], ["N", 0.5, 0.3333, 0.1095], ["N", 0.6667, 0.6667, 0.1095], ["N", 0.8333, 1.0, 0.1095], ["N", 0.6667, 0.1667, 0.1095], ["N", 0.8333, 0.5, 0.1095], ["N", 0.0, 0.8333, 0.1095], ["N", 1.0, 0.3333, 0.1095], ["Ga", 0.1667, 0.6667, 0.1463], ["Ga", 0.3333, 1.0, 0.1463], ["Ga", 0.1667, 0.1667, 0.1463], ["Ga", 0.3333, 0.5, 0.1463], ["Ga", 0.5, 0.8333, 0.1463], ["Ga", 0.5, 0.3333, 0.1463], ["Ga", 0.6667, 0.6667, 0.1463], ["Ga", 0.8333, 1.0, 0.1463], ["Ga", 0.6667, 0.1667, 0.1463], ["Ga", 0.8333, 0.5, 0.1463], ["Ga", 0.0, 0.8333, 0.1463], ["Ga", 1.0, 0.3333, 0.1463], ["N", 0.0, 0.5, 0.1583], ["N", 0.1667, 0.8333, 0.1583], ["N", 0.0, 0.0, 0.1583], ["N", 0.1667, 0.3333, 0.1583], ["N", 0.3333, 0.6667, 0.1583], ["N", 0.3333, 0.1667, 0.1583], ["N", 0.5, 0.5, 0.1583], ["N", 0.6667, 0.8333, 0.1583], ["N", 0.5, 0.0, 0.1583], ["N", 0.6667, 0.3333, 0.1583], ["N", 0.8333, 0.6667, 0.1583], ["N", 0.8333, 0.1667, 0.1583], ["Ga", 0.0, 0.5, 0.195], ["Ga", 0.1667, 0.8333, 0.195], ["Ga", 0.0, 0.0, 0.195], ["Ga", 0.1667, 0.3333, 0.195], ["Ga", 0.3333, 0.6667, 0.195], ["Ga", 0.3333, 0.1667, 0.195], ["Ga", 0.5, 0.5, 0.195], ["Ga", 0.6667, 0.8333, 0.195], ["Ga", 0.5, 0.0, 0.195], ["Ga", 0.6667, 0.3333, 0.195], ["Ga", 0.8333, 0.6667, 0.195], ["Ga", 0.8333, 0.1667, 0.195], ["N", 0.1667, 0.6667, 0.2071], ["N", 0.3333, 1.0, 0.2071], ["N", 0.1667, 0.1667, 0.2071], ["N", 0.3333, 0.5, 0.2071], ["N", 0.5, 0.8333, 0.2071], ["N", 0.5, 0.3333, 0.2071], ["N", 0.6667, 0.6667, 0.2071], ["N", 0.8333, 1.0, 0.2071], ["N", 0.6667, 0.1667, 0.2071], ["N", 0.8333, 0.5, 0.2071], ["N", 0.0, 0.8333, 0.2071], ["N", 1.0, 0.3333, 0.2071], ["H", 0.3333, 1.0, 0.2262], ["H", 0.1667, 0.1667, 0.2262], ["H", 0.3333, 0.5, 0.2262], ["H", 0.5, 0.8333, 0.2262], ["H", 0.6667, 0.6667, 0.2262], ["H", 0.6667, 0.1667, 0.2262], ["H", 0.8333, 0.5, 0.2262], ["H", 0.0, 0.8333, 0.2262], ["H", 1.0, 0.3333, 0.2262], ["O", 0.3643, 0.0439, 0.8448], ["O", 0.3059, 0.6338, 0.9631], ["O", 0.7611, 0.3374, 0.9682], ["O", 0.4595, 0.1978, 0.8996], ["Ba", 0.2123, 0.7903, 0.8242], ["Ba", 0.2123, 0.0982, 0.8773], ["O", 0.9062, 0.6957, 0.7349], ["Ba", 0.4587, 0.4187, 0.5823], ["O", 0.7721, 0.6415, 0.7839], ["O", 0.276, 0.3588, 0.6188], ["O", 0.9492, 0.5177, 0.7692], ["Ba", 0.1364, 0.7622, 0.6463], ["O", 0.4738, 0.6476, 0.7553], ["O", 0.0479, 0.0512, 0.7347], ["O", 0.0714, 0.8169, 0.7847], ["O", 0.7945, 0.7035, 0.5607], ["O", 0.3329, 0.6409, 0.8171], ["O", 0.0172, 0.0984, 0.8437], ["Ba", 0.6067, 0.1147, 0.8761], ["O", 0.2886, 0.1558, 0.9652], ["Ba", 0.9282, 0.6626, 0.8887], ["Ba", 0.8058, 0.0806, 0.6779], ["O", 0.6473, 0.197, 0.8254], ["Ti", 0.5495, 0.9062, 0.6378], ["Ba", 0.5279, 0.8233, 0.7932], ["O", 0.821, 0.0466, 0.7644], ["Ba", 0.5251, 0.4511, 0.7671], ["O", 0.7958, 0.4106, 0.8702], ["Ti", 0.4664, 0.1325, 0.817], ["O", 0.3235, 0.1434, 0.5647], ["Ba", 0.5196, 0.2607, 0.9442], ["O", 0.2352, 0.3739, 0.5597], ["O", 0.427, 0.2692, 0.8061], ["Ba", 0.2645, 0.4251, 0.9365], ["O", 0.1121, 0.5708, 0.9117], ["O", 0.2708, 0.0987, 0.6809], ["O", 0.5942, 0.3516, 0.6227], ["O", 0.0332, 0.509, 0.5633], ["O", 0.474, 0.9363, 0.5604], ["Ba", 0.2877, 0.7218, 0.5811], ["Ba", 0.748, 0.8865, 0.5816], ["Ba", 0.2452, 0.0726, 0.768], ["O", 0.1443, 0.9671, 0.6088], ["O", 0.4996, 0.67, 0.5484], ["Ba", 0.49, 0.1239, 0.7015], ["O", 0.4216, 0.247, 0.7358], ["Ti", 0.9304, 0.6699, 0.7677], ["O", 0.6814, 0.8698, 0.8328], ["Ti", 0.1565, 0.9903, 0.576], ["O", 0.1697, 0.6844, 0.694], ["O", 0.1461, 0.8322, 0.562], ["Ba", 0.8459, 0.1371, 0.8124], ["Ti", 0.9973, 0.1614, 0.7516], ["O", 0.8851, 0.6446, 0.6647], ["Ba", 0.0265, 0.8614, 0.6975], ["O", 0.0406, 0.3151, 0.7325], ["Ba", 0.3957, 0.7082, 0.7067], ["Ba", 0.0476, 0.9589, 0.95], ["O", 0.4916, 0.483, 0.9621], ["Ba", 0.1599, 0.4937, 0.7785], ["Ba", 0.2652, 0.2895, 0.7066], ["O", 0.0716, 0.2805, 0.9669], ["Ba", 0.8037, 0.3948, 0.6468], ["Ba", 0.0453, 0.3091, 0.5893], ["Ba", 0.6636, 0.6909, 0.9366], ["Ba", 0.0086, 0.5568, 0.9521], ["O", 0.9816, 0.723, 0.8445], ["O", 0.3006, 0.386, 0.874], ["Ba", 0.6603, 0.6502, 0.6627], ["O", 0.4065, 0.992, 0.7942], ["O", 0.6719, 0.6406, 0.8893], ["Ba", 0.3579, 0.8343, 0.9319], ["O", 0.534, 0.8677, 0.8964], ["O", 0.1146, 0.2286, 0.779], ["Ba", 0.2944, 0.5469, 0.6424], ["O", 0.0649, 0.5379, 0.6241], ["O", 0.016, 0.3914, 0.8215], ["O", 0.7385, 0.8969, 0.9659], ["O", 0.7809, 0.8544, 0.6945], ["Ba", 0.873, 0.5658, 0.5856], ["O", 0.0147, 0.9242, 0.9053], ["Ba", 0.8204, 0.9468, 0.8801], ["Ba", 0.8374, 0.4661, 0.8231], ["Ba", 0.2226, 0.3333, 0.8282], ["Ba", 0.789, 0.1317, 0.9461], ["Ba", 0.3351, 0.1821, 0.6351], ["O", 0.1623, 0.8189, 0.9644], ["Ba", 0.5531, 0.4035, 0.8702], ["O", 0.6644, 0.3634, 0.5634], ["O", 0.8518, 0.6771, 0.9631], ["O", 0.5371, 0.9107, 0.6726], ["Ba", 0.9453, 0.4855, 0.714], ["Ba", 0.4774, 0.6866, 0.864], ["O", 0.5736, 0.761, 0.627], ["Ba", 0.7464, 0.8138, 0.74], ["O", 0.0127, 0.0115, 0.5633], ["O", 0.4032, 0.5218, 0.6835], ["O", 0.7079, 0.0706, 0.6303], ["O", 0.8115, 0.1378, 0.5652], ["Ba", 0.5952, 0.1446, 0.5882], ["O", 0.8458, 0.1624, 0.9011], ["O", 0.5225, 0.0305, 0.9633], ["Ba", 0.0145, 0.3767, 0.8779], ["O", 0.7456, 0.2681, 0.6899], ["O", 0.3925, 0.8814, 0.6226], ["Ba", 0.9022, 0.8549, 0.8192]]}, "structure_after_r2scan": {"lattice_angstrom": [[9.567, 5.524, 0.0], [-9.567, 5.524, 0.0], [0.0, 0.0, 53.265]], "sites_fractional": [["Ga", 0.0068, 0.4984, 0.5291], ["Ga", 0.1665, 0.8327, 0.5265], ["Ga", 0.9986, 0.999, 0.5275], ["Ga", 0.1733, 0.3359, 0.5276], ["Ga", 0.3515, 0.6679, 0.5232], ["Ga", 0.3321, 0.1661, 0.5285], ["Ga", 0.4978, 0.5159, 0.5239], ["Ga", 0.6484, 0.8146, 0.5232], ["Ga", 0.4968, 0.9946, 0.5277], ["Ga", 0.6688, 0.3407, 0.5293], ["Ga", 0.8306, 0.6721, 0.5281], ["Ga", 0.8269, 0.1613, 0.5303], ["N", 0.1762, 0.6682, 0.5162], ["N", 0.3332, 0.0017, 0.5152], ["N", 0.1658, 0.1647, 0.5154], ["N", 0.3284, 0.4964, 0.5114], ["N", 0.5013, 0.8396, 0.5113], ["N", 0.4971, 0.3396, 0.517], ["N", 0.6698, 0.664, 0.5117], ["N", 0.8252, 0.9908, 0.5169], ["N", 0.6641, 0.1688, 0.5166], ["N", 0.84, 0.5057, 0.5165], ["N", 0.0005, 0.834, 0.5149], ["N", 0.9981, 0.3268, 0.5164], ["Ga", 0.1672, 0.6665, 0.4786], ["Ga", 0.3337, 0.0005, 0.4786], ["Ga", 0.167, 0.1667, 0.4787], ["Ga", 0.332, 0.4987, 0.4761], ["Ga", 0.5001, 0.8351, 0.4761], ["Ga", 0.4996, 0.3336, 0.4791], ["Ga", 0.668, 0.6662, 0.4763], ["Ga", 0.8328, 0.9998, 0.4789], ["Ga", 0.6667, 0.1671, 0.4794], ["Ga", 0.8344, 0.501, 0.4794], ["Ga", 0.9995, 0.8333, 0.4784], ["Ga", 0.9995, 0.3322, 0.4794], ["N", 0.0, 0.5, 0.466], ["N", 0.1667, 0.8333, 0.466], ["N", 0.0, 0.0, 0.466], ["N", 0.1667, 0.3333, 0.466], ["N", 0.3333, 0.6667, 0.466], ["N", 0.3333, 0.1667, 0.466], ["N", 0.5, 0.5, 0.466], ["N", 0.6667, 0.8333, 0.466], ["N", 0.5, 0.0, 0.466], ["N", 0.6667, 0.3333, 0.466], ["N", 0.8333, 0.6667, 0.466], ["N", 0.8333, 0.1667, 0.466], ["Ga", 0.0, 0.5, 0.4292], ["Ga", 0.1667, 0.8333, 0.4292], ["Ga", 0.0, 0.0, 0.4292], ["Ga", 0.1667, 0.3333, 0.4292], ["Ga", 0.3333, 0.6667, 0.4292], ["Ga", 0.3333, 0.1667, 0.4292], ["Ga", 0.5, 0.5, 0.4292], ["Ga", 0.6667, 0.8333, 0.4292], ["Ga", 0.5, 0.0, 0.4292], ["Ga", 0.6667, 0.3333, 0.4292], ["Ga", 0.8333, 0.6667, 0.4292], ["Ga", 0.8333, 0.1667, 0.4292], ["N", 0.1667, 0.6667, 0.4172], ["N", 0.3333, 1.0, 0.4172], ["N", 0.1667, 0.1667, 0.4172], ["N", 0.3333, 0.5, 0.4172], ["N", 0.5, 0.8333, 0.4172], ["N", 0.5, 0.3333, 0.4172], ["N", 0.6667, 0.6667, 0.4172], ["N", 0.8333, 1.0, 0.4172], ["N", 0.6667, 0.1667, 0.4172], ["N", 0.8333, 0.5, 0.4172], ["N", 0.0, 0.8333, 0.4172], ["N", 1.0, 0.3333, 0.4172], ["Ga", 0.1667, 0.6667, 0.3805], ["Ga", 0.3333, 1.0, 0.3805], ["Ga", 0.1667, 0.1667, 0.3805], ["Ga", 0.3333, 0.5, 0.3805], ["Ga", 0.5, 0.8333, 0.3805], ["Ga", 0.5, 0.3333, 0.3805], ["Ga", 0.6667, 0.6667, 0.3805], ["Ga", 0.8333, 1.0, 0.3805], ["Ga", 0.6667, 0.1667, 0.3805], ["Ga", 0.8333, 0.5, 0.3805], ["Ga", 0.0, 0.8333, 0.3805], ["Ga", 1.0, 0.3333, 0.3805], ["N", 0.0, 0.5, 0.3685], ["N", 0.1667, 0.8333, 0.3685], ["N", 0.0, 0.0, 0.3685], ["N", 0.1667, 0.3333, 0.3685], ["N", 0.3333, 0.6667, 0.3685], ["N", 0.3333, 0.1667, 0.3685], ["N", 0.5, 0.5, 0.3685], ["N", 0.6667, 0.8333, 0.3685], ["N", 0.5, 0.0, 0.3685], ["N", 0.6667, 0.3333, 0.3685], ["N", 0.8333, 0.6667, 0.3685], ["N", 0.8333, 0.1667, 0.3685], ["Ga", 0.0, 0.5, 0.3317], ["Ga", 0.1667, 0.8333, 0.3317], ["Ga", 0.0, 0.0, 0.3317], ["Ga", 0.1667, 0.3333, 0.3317], ["Ga", 0.3333, 0.6667, 0.3317], ["Ga", 0.3333, 0.1667, 0.3317], ["Ga", 0.5, 0.5, 0.3317], ["Ga", 0.6667, 0.8333, 0.3317], ["Ga", 0.5, 0.0, 0.3317], ["Ga", 0.6667, 0.3333, 0.3317], ["Ga", 0.8333, 0.6667, 0.3317], ["Ga", 0.8333, 0.1667, 0.3317], ["N", 0.1667, 0.6667, 0.3197], ["N", 0.3333, 1.0, 0.3197], ["N", 0.1667, 0.1667, 0.3197], ["N", 0.3333, 0.5, 0.3197], ["N", 0.5, 0.8333, 0.3197], ["N", 0.5, 0.3333, 0.3197], ["N", 0.6667, 0.6667, 0.3197], ["N", 0.8333, 1.0, 0.3197], ["N", 0.6667, 0.1667, 0.3197], ["N", 0.8333, 0.5, 0.3197], ["N", 0.0, 0.8333, 0.3197], ["N", 1.0, 0.3333, 0.3197], ["H", 0.3333, 1.0, 0.3005], ["H", 0.1667, 0.1667, 0.3005], ["H", 0.3333, 0.5, 0.3005], ["H", 0.5, 0.8333, 0.3005], ["H", 0.6667, 0.6667, 0.3005], ["H", 0.6667, 0.1667, 0.3005], ["H", 0.8333, 0.5, 0.3005], ["H", 0.0, 0.8333, 0.3005], ["H", 1.0, 0.3333, 0.3005], ["Ga", 0.9994, 0.5036, 0.0097], ["Ga", 0.1715, 0.8354, 0.9979], ["Ga", 0.0006, 0.0021, 0.0084], ["Ga", 0.1545, 0.3255, 0.998], ["Ga", 0.3327, 0.6596, 0.9965], ["Ga", 0.328, 0.1643, 0.9978], ["Ga", 0.4975, 0.4946, 0.9962], ["Ga", 0.6724, 0.8396, 0.9975], ["Ga", 0.4991, 0.0004, 0.9968], ["Ga", 0.6819, 0.3344, 0.9985], ["Ga", 0.8312, 0.6691, 0.9964], ["Ga", 0.8357, 0.1713, 0.0068], ["N", 0.1712, 0.6689, 0.0121], ["N", 0.3341, 0.0009, 0.0112], ["N", 0.1669, 0.17, 0.0132], ["N", 0.3282, 0.4911, 0.0102], ["N", 0.4996, 0.8313, 0.0097], ["N", 0.506, 0.3306, 0.0096], ["N", 0.6644, 0.667, 0.01], ["N", 0.834, 0.0034, 0.014], ["N", 0.6652, 0.1629, 0.0128], ["N", 0.8336, 0.5075, 0.013], ["N", 0.0001, 0.8329, 0.0116], ["N", 0.0002, 0.3369, 0.0146], ["Ga", 0.172, 0.671, 0.0491], ["Ga", 0.3342, 0.0009, 0.0476], ["Ga", 0.1701, 0.1699, 0.0495], ["Ga", 0.3337, 0.4994, 0.0471], ["Ga", 0.4998, 0.8333, 0.0469], ["Ga", 0.5005, 0.3335, 0.0469], ["Ga", 0.6654, 0.666, 0.047], ["Ga", 0.8308, 0.9983, 0.0506], ["Ga", 0.6633, 0.1656, 0.0492], ["Ga", 0.8294, 0.5009, 0.0495], ["Ga", 0.9999, 0.8297, 0.0487], ["Ga", 0.0019, 0.333, 0.051], ["N", 0.0, 0.5, 0.0608], ["N", 0.1667, 0.8333, 0.0608], ["N", 0.0, 0.0, 0.0608], ["N", 0.1667, 0.3333, 0.0608], ["N", 0.3333, 0.6667, 0.0608], ["N", 0.3333, 0.1667, 0.0608], ["N", 0.5, 0.5, 0.0608], ["N", 0.6667, 0.8333, 0.0608], ["N", 0.5, 0.0, 0.0608], ["N", 0.6667, 0.3333, 0.0608], ["N", 0.8333, 0.6667, 0.0608], ["N", 0.8333, 0.1667, 0.0608], ["Ga", 0.0, 0.5, 0.0975], ["Ga", 0.1667, 0.8333, 0.0975], ["Ga", 0.0, 0.0, 0.0975], ["Ga", 0.1667, 0.3333, 0.0975], ["Ga", 0.3333, 0.6667, 0.0975], ["Ga", 0.3333, 0.1667, 0.0975], ["Ga", 0.5, 0.5, 0.0975], ["Ga", 0.6667, 0.8333, 0.0975], ["Ga", 0.5, 0.0, 0.0975], ["Ga", 0.6667, 0.3333, 0.0975], ["Ga", 0.8333, 0.6667, 0.0975], ["Ga", 0.8333, 0.1667, 0.0975], ["N", 0.1667, 0.6667, 0.1095], ["N", 0.3333, 1.0, 0.1095], ["N", 0.1667, 0.1667, 0.1095], ["N", 0.3333, 0.5, 0.1095], ["N", 0.5, 0.8333, 0.1095], ["N", 0.5, 0.3333, 0.1095], ["N", 0.6667, 0.6667, 0.1095], ["N", 0.8333, 1.0, 0.1095], ["N", 0.6667, 0.1667, 0.1095], ["N", 0.8333, 0.5, 0.1095], ["N", 0.0, 0.8333, 0.1095], ["N", 1.0, 0.3333, 0.1095], ["Ga", 0.1667, 0.6667, 0.1463], ["Ga", 0.3333, 1.0, 0.1463], ["Ga", 0.1667, 0.1667, 0.1463], ["Ga", 0.3333, 0.5, 0.1463], ["Ga", 0.5, 0.8333, 0.1463], ["Ga", 0.5, 0.3333, 0.1463], ["Ga", 0.6667, 0.6667, 0.1463], ["Ga", 0.8333, 1.0, 0.1463], ["Ga", 0.6667, 0.1667, 0.1463], ["Ga", 0.8333, 0.5, 0.1463], ["Ga", 0.0, 0.8333, 0.1463], ["Ga", 1.0, 0.3333, 0.1463], ["N", 0.0, 0.5, 0.1583], ["N", 0.1667, 0.8333, 0.1583], ["N", 0.0, 0.0, 0.1583], ["N", 0.1667, 0.3333, 0.1583], ["N", 0.3333, 0.6667, 0.1583], ["N", 0.3333, 0.1667, 0.1583], ["N", 0.5, 0.5, 0.1583], ["N", 0.6667, 0.8333, 0.1583], ["N", 0.5, 0.0, 0.1583], ["N", 0.6667, 0.3333, 0.1583], ["N", 0.8333, 0.6667, 0.1583], ["N", 0.8333, 0.1667, 0.1583], ["Ga", 0.0, 0.5, 0.195], ["Ga", 0.1667, 0.8333, 0.195], ["Ga", 0.0, 0.0, 0.195], ["Ga", 0.1667, 0.3333, 0.195], ["Ga", 0.3333, 0.6667, 0.195], ["Ga", 0.3333, 0.1667, 0.195], ["Ga", 0.5, 0.5, 0.195], ["Ga", 0.6667, 0.8333, 0.195], ["Ga", 0.5, 0.0, 0.195], ["Ga", 0.6667, 0.3333, 0.195], ["Ga", 0.8333, 0.6667, 0.195], ["Ga", 0.8333, 0.1667, 0.195], ["N", 0.1667, 0.6667, 0.2071], ["N", 0.3333, 1.0, 0.2071], ["N", 0.1667, 0.1667, 0.2071], ["N", 0.3333, 0.5, 0.2071], ["N", 0.5, 0.8333, 0.2071], ["N", 0.5, 0.3333, 0.2071], ["N", 0.6667, 0.6667, 0.2071], ["N", 0.8333, 1.0, 0.2071], ["N", 0.6667, 0.1667, 0.2071], ["N", 0.8333, 0.5, 0.2071], ["N", 0.0, 0.8333, 0.2071], ["N", 1.0, 0.3333, 0.2071], ["H", 0.3333, 1.0, 0.2262], ["H", 0.1667, 0.1667, 0.2262], ["H", 0.3333, 0.5, 0.2262], ["H", 0.5, 0.8333, 0.2262], ["H", 0.6667, 0.6667, 0.2262], ["H", 0.6667, 0.1667, 0.2262], ["H", 0.8333, 0.5, 0.2262], ["H", 0.0, 0.8333, 0.2262], ["H", 1.0, 0.3333, 0.2262], ["O", 0.3776, 0.0309, 0.8459], ["O", 0.3023, 0.6306, 0.963], ["O", 0.7573, 0.336, 0.9678], ["O", 0.4726, 0.1956, 0.8998], ["Ba", 0.2203, 0.7811, 0.8241], ["Ba", 0.2281, 0.0973, 0.8774], ["O", 0.9143, 0.6955, 0.7361], ["Ba", 0.4604, 0.412, 0.5837], ["O", 0.7804, 0.6371, 0.7856], ["O", 0.2674, 0.3369, 0.6191], ["O", 0.9684, 0.5254, 0.7706], ["Ba", 0.1375, 0.7573, 0.6462], ["O", 0.4878, 0.6597, 0.755], ["O", 0.0621, 0.0565, 0.7366], ["O", 0.0792, 0.8223, 0.7855], ["O", 0.7951, 0.6982, 0.5608], ["O", 0.3519, 0.6373, 0.8171], ["O", 0.0355, 0.0962, 0.8448], ["Ba", 0.6239, 0.1168, 0.8769], ["O", 0.2831, 0.1576, 0.965], ["Ba", 0.9381, 0.6632, 0.8892], ["Ba", 0.8044, 0.0777, 0.6753], ["O", 0.66, 0.1869, 0.8259], ["Ti", 0.5436, 0.8864, 0.6358], ["Ba", 0.5461, 0.83, 0.7946], ["O", 0.8338, 0.0507, 0.7659], ["Ba", 0.5285, 0.4585, 0.7704], ["O", 0.8001, 0.4047, 0.8707], ["Ti", 0.4786, 0.1251, 0.8183], ["O", 0.323, 0.1403, 0.5642], ["Ba", 0.5174, 0.2592, 0.9445], ["O", 0.2381, 0.3756, 0.5597], ["O", 0.4407, 0.2649, 0.809], ["Ba", 0.2602, 0.4143, 0.937], ["O", 0.1156, 0.5832, 0.9115], ["O", 0.2862, 0.0994, 0.6835], ["O", 0.5927, 0.3395, 0.6215], ["O", 0.0349, 0.5081, 0.5629], ["O", 0.4761, 0.9349, 0.5601], ["Ba", 0.2912, 0.7199, 0.5813], ["Ba", 0.747, 0.8844, 0.5815], ["Ba", 0.2568, 0.0777, 0.7704], ["O", 0.1459, 0.9611, 0.6089], ["O", 0.5014, 0.6705, 0.5483], ["Ba", 0.5025, 0.1349, 0.7059], ["O", 0.4356, 0.2607, 0.7381], ["Ti", 0.9402, 0.6719, 0.769], ["O", 0.6962, 0.8736, 0.8354], ["Ti", 0.1577, 0.9877, 0.5761], ["O", 0.1639, 0.6815, 0.6946], ["O", 0.1484, 0.8314, 0.5617], ["Ba", 0.8662, 0.1378, 0.8144], ["Ti", 0.0109, 0.1653, 0.7536], ["O", 0.8855, 0.6565, 0.6621], ["Ba", 0.0408, 0.8636, 0.6987], ["O", 0.0576, 0.322, 0.7349], ["Ba", 0.393, 0.7059, 0.7074], ["Ba", 0.0413, 0.9542, 0.95], ["O", 0.4879, 0.4819, 0.962], ["Ba", 0.1761, 0.4953, 0.7795], ["Ba", 0.2716, 0.2911, 0.7084], ["O", 0.0647, 0.277, 0.9675], ["Ba", 0.804, 0.4085, 0.6481], ["Ba", 0.0453, 0.3052, 0.5888], ["Ba", 0.6541, 0.6934, 0.9359], ["Ba", 0.0083, 0.5555, 0.9522], ["O", 0.9916, 0.7133, 0.8445], ["O", 0.3126, 0.3916, 0.8766], ["Ba", 0.6642, 0.6696, 0.6645], ["O", 0.4158, 0.9886, 0.7946], ["O", 0.6854, 0.6471, 0.8893], ["Ba", 0.3554, 0.832, 0.9314], ["O", 0.5575, 0.8668, 0.901], ["O", 0.1291, 0.2325, 0.7808], ["Ba", 0.2868, 0.5266, 0.6427], ["O", 0.0618, 0.5311, 0.624], ["O", 0.0319, 0.3935, 0.8236], ["O", 0.7418, 0.8969, 0.966], ["O", 0.8017, 0.8694, 0.6951], ["Ba", 0.873, 0.56, 0.5859], ["O", 0.0323, 0.9259, 0.9053], ["Ba", 0.8382, 0.9512, 0.8812], ["Ba", 0.8444, 0.4595, 0.8234], ["Ba", 0.2386, 0.3391, 0.8305], ["Ba", 0.78, 0.1252, 0.9453], ["Ba", 0.3387, 0.1689, 0.6363], ["O", 0.1604, 0.8179, 0.9644], ["Ba", 0.5652, 0.4073, 0.8715], ["O", 0.6645, 0.3588, 0.5631], ["O", 0.8473, 0.6744, 0.9626], ["O", 0.5437, 0.8859, 0.6704], ["Ba", 0.9514, 0.4797, 0.7168], ["Ba", 0.4922, 0.6924, 0.8658], ["O", 0.5435, 0.7303, 0.6237], ["Ba", 0.7607, 0.8204, 0.7406], ["O", 0.0141, 0.0083, 0.563], ["O", 0.4036, 0.5212, 0.6839], ["O", 0.71, 0.0378, 0.6272], ["O", 0.8141, 0.1357, 0.5644], ["Ba", 0.5993, 0.1415, 0.5887], ["O", 0.8639, 0.1698, 0.9017], ["O", 0.5172, 0.0279, 0.9632], ["Ba", 0.0286, 0.3855, 0.8785], ["O", 0.752, 0.2684, 0.69], ["O", 0.3954, 0.8886, 0.622], ["Ba", 0.9119, 0.85, 0.8208]]}, "definitions": "The barrier for holes is the channel's valence edge less the insulator's, and that for electrons is the insulator's conduction edge less the channel's. By our own rule, the glass's valence edge passes over one filled level for every 20 anions, which in oxides usually puts it 0.2 to 0.7 eV under the highest, and with nitrogen can put it further. Its conduction edge passes over up to as many empty levels that are spread over fewer than ten atoms.", "run_times": ["r²SCAN and HSE06 on the channel's crystal (4 atoms): 11 s on 16 vCPUs (Intel Xeon).", "melt, quench and vibrations of the glass with PET-MAD, 6 runs (90 atoms): 730 to 1,107 s each on 4 vCPUs (AMD EPYC, Intel Xeon).", "r²SCAN relaxation of the glass in the DFT code, 6 runs (90 atoms): 217 to 2,051 s each on 16 vCPUs (Intel Xeon).", "levels of the glass in the DFT code, once with HSE06 and twice with dielectric-dependent PBE0, 6 runs (90 atoms): 488 to 1,690 s each on 16 vCPUs (Intel Xeon).", "melt and quench of the insulator on the channel with PET-MAD, 10 runs (274 atoms): 467 to 1,248 s each on 16 vCPUs (AMD EPYC, Intel Xeon).", "r²SCAN relaxation of the stack in the DFT code, 10 runs (364 atoms): 700 to 2,162 s each on 16 vCPUs (Intel Xeon)."]}